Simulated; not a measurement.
{"formula": "Na2CaCeF8", "space_group": "I-4m2", "property": "orbital make-up of the electronic states", "method": {"name": "r²SCAN, with Löwdin's projections of the states", "program": "our DFT code", "known_error": "In our tests on 61 crystals, our DFT code and VASP agreed within 0.05 eV on a centre and 1 point on a share nine times in ten, but another choice of orbitals often changes a share by 10 to 60% of itself, and typically moves a centre by 0.1 eV, or by 0.3 for an early metal's d and 0.7 for a metal's p."}, "notes": ["Our DFT code projects the states on free atoms' orbitals, made orthogonal by Löwdin's method, and our own script averages over energy, so counts and shares are approximate.", "A shell's centre is the mean energy of the middle 80% of its filled states, over all its element's atoms, and its marks are the means around their 10% and 90% points. Its count includes its share of the bonds, so a formally empty shell has one too.", "What a shell has below the lowest energy that is counted, as in the 2s bands of N, O and F, is left out, so its count can be short.", "Energies are from the valence-band top, and states are counted down to −12 eV. A shell may have gaps between its marks, so its centre is a mean and needn't be a level. Weight in a distant band can pull a mark far out, and the centre too.", "The shares of the highest filled and the lowest empty state are means over any states that are degenerate with them. Those within 0.3 eV can differ, since a flatter band nearby can outweigh that state.", "The rest of the states lies in shells that aren't named, such as most elements' outer s, or in no orbital, as between the atoms. Most metals' empty p shells aren't projected on, so their neighbours' counts and shares take in part of that weight.", "The empty d shell of Ca is projected on for the shares, and not for the counts.", "The d shells of Ca and Ce are wide enough to take in part of the neighbours' states, so their weight in the filled states can be too high.", "These states are calculated without spin–orbit coupling, which would split Ce 4f.", "The remaining notes are on the crystal's structure and ground state.", "The gap of a halide in r²SCAN is typically 25 to 35% too narrow, by our tests."], "structure": {"cell": {"a": 5.447, "c": 10.839}, "sites": [["Na", "2a", 0, 0, 0], ["Na", "2c", 0, 0.5, 0.25], ["Ca", "2b", 0, 0, 0.5], ["Ce", "2d", 0, 0.5, 0.75], ["F", "16j", 0.2358, 0.2566, 0.628]], "relaxed_in": "r²SCAN", "starting_structure": "a calculated one from the Alexandria database"}, "values": {"filled_shells": {"Ce 5d": {"electrons_per_atom": 1.1, "centre_eV": -2.41, "lower_mark_eV": -2.7, "upper_mark_eV": -1.8}, "Ce 4f": {"electrons_per_atom": 0.8, "centre_eV": -1.2, "lower_mark_eV": -2.0, "upper_mark_eV": -0.5}, "F 2p": {"electrons_per_atom": 5.6, "centre_eV": -1.31, "lower_mark_eV": -2.5, "upper_mark_eV": -0.4}}, "shares_within_0.3_eV_of_the_valence_band_top_percent": {"F 2p": 99, "the rest": 1}, "shares_within_0.3_eV_of_the_conduction_band_bottom_percent": {"Ce 4f": 95, "F 2p": 4, "the rest": 1}, "shares_of_the_highest_filled_state_percent": {"F 2p": 100}, "shares_of_the_lowest_empty_state_percent": {"Ce 4f": 95, "F 2p": 4, "the rest": 1}}, "ground_state": {"method": "r²SCAN", "program": "our DFT code", "energy_above_hull_meV_per_atom": 0, "magnetic_order": "none"}, "run_times": {"this_property": ["Our DFT code, r²SCAN single point with density of states, 2 runs (12 atoms, 5×5×5 k-mesh, 12×12×12 k-mesh for the density of states): 14 to 24 s each on 16 vCPUs.", "Of these, the runs added for the analysis of the shells (methods run: r²SCAN) used 6.4 vCPU-minutes.", "Of these, the runs added for the analysis of the band edges (methods run: r²SCAN) used 3.7 vCPU-minutes.", "A calculation may also rest on runs that weren't added for it."]}}